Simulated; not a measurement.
{"formula": "AuO", "space_group": "C2/c", "property": "Seebeck coefficient against doping and temperature", "of": {"carriers": "electrons"}, "method": {"name": "Boltzmann equation at a constant relaxation time, on r²SCAN's bands with spin–orbit coupling", "program": "The DFT code and BoltzTraP2 26.3.1", "known_error": "In our tests on six undoped semimetals at 300 K, it had the wrong sign in four, and missed the measured coefficients by 9 to 177 μV/K. In later tests with the DFT code on ScAs and WSi₂, whose bands overlap by over 1 eV, it had the right signs, and missed their small coefficients by up to 7 μV/K. Our only test on a doped crystal whose bands overlap by over 0.1 eV in r²SCAN was Cu₃SbSe₄, which is really a semiconductor, and there it missed measured coefficients by up to 340 μV/K."}, "notes": ["BoltzTraP2 interpolated the bands from 625 k-points that symmetry leaves distinct, and misses further points near the edges by about 2 meV.", "Each mass is that of one parabolic band with as many electrons and the same conductivity or Seebeck coefficient. Those are of the electrons alone, and count the undoped crystal's own among them.", "The values without an axis are for grains of all orientations side by side. In so low a symmetry the axes are the conductivity's principal ones, which are found anew at each doping and temperature.", "While one sign of carrier conducts, the coefficient depends on how the relaxation time changes with energy, and not on its length. The second set of values has scattering in proportion to the density of states, which in doped crystals missed measurements by more, nearly always falling short, and sometimes had the wrong sign. Among undoped semimetals it had the measured sign in CoSi, NbP, NbAs, TaAs and ScAs, but on r²SCAN's bands not in Fe₂VAl.", "Doping only moves the Fermi level in the static crystal's bands, which is crude at 10²¹ per cm³. Phonon drag and polarons are left out, and whether the crystal can be so doped or so heated isn't calculated."], "caution": "Some of these results are doubtful; see the notes after them.", "values": {"net_doping_per_cm3": [1e+18, 1e+19, 1e+20, 1e+21], "seebeck_coefficient_microvolt_per_K": {"300 K": [-4, -4, -8, -33], "600 K": [-5, -5, -10, -49], "900 K": [-5, -6, -10, -47]}, "seebeck_coefficient_with_scattering_by_density_of_states_microvolt_per_K": {"300 K": [22, 21, 14, -42], "600 K": [12, 12, 6, -40], "900 K": [18, 18, 14, -23]}, "seebeck_coefficient_by_axis_microvolt_per_K": {"best conducting": {"300 K": [3, 2, -2, -33], "600 K": [10, 9, 3, -45], "900 K": [16, 16, 10, -38]}, "second": {"300 K": [-19, -19, -20, -31], "600 K": [-42, -42, -43, -55], "900 K": [-67, -67, -68, -69]}, "third": {"300 K": [-18, -18, -21, -41], "600 K": [-31, -31, -35, -63], "900 K": [-50, -51, -54, -74]}}, "conductivity_over_relaxation_time_1e18_per_ohm_m_s": {"300 K": [38, 38, 38, 46], "600 K": [46, 46, 46, 54], "900 K": [56, 56, 56, 62]}, "conductivity_over_relaxation_time_by_axis_1e18_per_ohm_m_s": {"best conducting": {"300 K": [77, 77, 77, 93], "600 K": [97, 97, 97, 110], "900 K": [120, 120, 120, 130]}, "second": {"300 K": [27, 27, 28, 35], "600 K": [30, 30, 31, 39], "900 K": [33, 33, 34, 42]}, "third": {"300 K": [8.1, 8.1, 8.3, 11], "600 K": [9.7, 9.7, 9.9, 13], "900 K": [11, 11, 12, 14]}}, "undoped_seebeck_coefficient_microvolt_per_K": {"300 K": -4, "600 K": -5, "900 K": -5}, "undoped_seebeck_coefficient_with_scattering_by_density_of_states_microvolt_per_K": {"300 K": 22, "600 K": 12, "900 K": 18}, "undoped_seebeck_coefficient_by_axis_microvolt_per_K": {"best conducting": {"300 K": 3, "600 K": 10, "900 K": 16}, "second": {"300 K": -19, "600 K": -42, "900 K": -67}, "third": {"300 K": -17, "600 K": -31, "900 K": -50}}, "undoped_conductivity_over_relaxation_time_1e18_per_ohm_m_s": {"300 K": 38, "600 K": 46, "900 K": 56}, "undoped_conductivity_over_relaxation_time_by_axis_1e18_per_ohm_m_s": {"best conducting": {"300 K": 77, "600 K": 97, "900 K": 120}, "second": {"300 K": 27, "600 K": 30, "900 K": 33}, "third": {"300 K": 8.1, "600 K": 9.7, "900 K": 11}}, "undoped_carriers_of_each_sign_per_cm3": {"300 K": 4.4e+20, "600 K": 5.8e+20, "900 K": 7.6e+20}, "fermi_level_above_the_conduction_band_bottom_eV": {"300 K": [0.06, 0.06, 0.07, 0.14], "600 K": [0.06, 0.06, 0.07, 0.14], "900 K": [0.05, 0.06, 0.06, 0.13]}, "conductivity_mass_in_electron_masses": {"300 K": [0.95, 0.95, 0.95, 0.9], "600 K": [0.9, 0.9, 0.9, 0.87], "900 K": [0.89, 0.89, 0.89, 0.88]}, "seebeck_mass_in_electron_masses": {"300 K": [3.1, 3.1, 3.1, 2.8], "600 K": [2.8, 2.8, 2.7, 2.6], "900 K": [2.4, 2.4, 2.4, 2.3]}, "highest_power_factor_over_relaxation_time_1e10_W_per_m_K2_s": {"300 K": 5.0, "600 K": 13, "900 K": 14}, "doping_at_that_power_factor_per_cm3": {"300 K": 1e+21, "600 K": 1e+21, "900 K": 1e+21}, "seebeck_coefficient_at_that_power_factor_microvolt_per_K": {"300 K": -33, "600 K": -49, "900 K": -47}, "overlap_of_these_bands_eV": 0.2}, "structure": {"cell": {"a": 13.022, "b": 3.833, "c": 5.607, "beta": 113.69}, "sites": [["Au", "4a", 0, 0, 0], ["Au", "4c", 0.25, 0.25, 0], ["O", "8f", 0.1661, 0.0949, 0.627]], "relaxed_in": "r²SCAN", "starting_structure": "a calculated one from the Open Quantum Materials Database"}, "ground_state": {"method": "r²SCAN", "program": "dft", "energy_above_hull_meV_per_atom": 4, "magnetic_order": "none"}, "notes_on_the_results": {"notes": ["The undoped crystal's own electrons and holes change the coefficient by 10 μV/K or more up to 10²¹ per cm³ at 300 K, up to 10²¹ at 600 K and up to 10²¹ at 900 K, and the second set's often at heavier doping and lower temperature too. Those values hang on the overlap, and on giving electrons and holes the same relaxation time. r²SCAN can close a real gap. HSE06 gives these bands a gap of 0.08 eV.", "The bands have an overlap of 0.20 eV, against an overlap of 0.19 eV without spin–orbit coupling. A narrow gap or an overlap can change much with the method, and these results with it.", "Within 0.3 eV of their bottom, the conduction bands have minima at a point near k = (0.16, 0.18, −0.29) (4 valleys). Here k is in the reciprocal axes of the conventional cell. Valleys with a barrier of under 15 meV between them count as one.", "If the real crystal has a gap, even HSE06 may leave it too narrow or closed, since the structure was relaxed without one, which can move the bonds that set it.", "The undoped values hang on the overlap, and the coefficient above all on the assumption that electrons and holes have the same relaxation time. At 300, 600 and 900 K the two sets disagree even in its sign, so the bands alone don't settle it.", "The highest power factor is sought among the dopings of 10¹⁷ to 10²¹ per cm³ that give the coefficient the carriers' own sign, and leave the Fermi level within 0.5 eV of the overlap. At 300, 600 and 900 K it is still rising at one of those limits. At 300, 600 and 900 K its coefficient is under 100 μV/K in size, so the carriers' own conduction of heat would leave a poor thermoelectric.", "The remaining notes are on the crystal's structure and ground state.", "The ground state's bands, in r²SCAN, touch or overlap only slightly, and that functional can close a real gap."]}, "run_times": {"this_property": ["r²SCAN+SOC single point with band energies, 3 runs (8 atoms, 432 k-points): from 19 s (bands at 94 k-points) to 46 s (bands at 302 k-points) on 16 vCPUs, summing to 96 s.", "BoltzTraP2, band interpolation and Boltzmann transport (8 atoms, 3 bands, 625 irreducible k-points): 7 s on 4 vCPUs (Intel Xeon).", "BoltzTraP2, band interpolation and search for valleys (8 atoms, 3 bands, 625 irreducible k-points): 6 s on 4 vCPUs (Intel Xeon).", "Together these used 26 vCPU-minutes."]}}